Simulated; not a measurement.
{"formula": "CaCu6Ga6", "space_group": "Immm", "property": "orbital make-up of the electronic states", "method": {"name": "r²SCAN, with Löwdin's projections of the states", "program": "our DFT code", "known_error": "In our tests on 61 crystals, our DFT code and VASP agreed within 0.05 eV on a centre and 1 point on a share nine times in ten, but another choice of orbitals often changes a share by 10 to 60% of itself, and typically moves a centre by 0.1 eV, or by 0.3 for an early metal's d and 0.7 for a metal's p."}, "notes": ["Our DFT code projects the states on free atoms' orbitals, made orthogonal by Löwdin's method, and our own script averages over energy, so counts and shares are approximate.", "A shell's centre is the mean energy of the middle 80% of its filled states, over all its element's atoms, and its marks are the means around their 10% and 90% points. Its count includes its share of the bonds, so a formally empty shell has one too.", "Energies are from the Fermi level, and states are counted down to −12 eV, or −17 for Ga 4s and Ga 4p. A shell may have gaps between its marks, so its centre is a mean and needn't be a level. Weight in a distant band can pull a mark far out, and the centre too.", "Densities of states are of both spins, and are converged to about 5%, except beside narrow peaks and in dips. Those at the Fermi level are averaged over about 0.1 eV, so beside a steep edge they take in its tail.", "The rest of the states lies in shells that aren't named, such as most elements' outer s, or in no orbital, as between the atoms. Most metals' empty p shells aren't projected on, so their neighbours' counts and shares take in part of that weight.", "The empty d shell of Ca is projected on for the shares, and not for the counts.", "The d shell of Ca is wide enough to take in part of the neighbours' states, so its weight at the Fermi level can be too high."], "values": {"filled_shells": {"Cu 3d": {"electrons_per_atom": 9.7, "centre_eV": -3.55, "lower_mark_eV": -4.7, "upper_mark_eV": -2.5}, "Ga 4s": {"electrons_per_atom": 1.2, "centre_eV": -6.48, "lower_mark_eV": -10.2, "upper_mark_eV": -1.7}, "Ga 4p": {"electrons_per_atom": 2.5, "centre_eV": -3.77, "lower_mark_eV": -8.5, "upper_mark_eV": -0.7}}, "states_at_the_fermi_level_per_eV_per_atom": 0.29, "mean_states_per_eV_per_atom_in_ranges_from_the_fermi_level": {"−1.5 to 0 eV": 0.36, "−0.3 to 0 eV": 0.28, "0 to 0.3 eV": 0.25, "0 to 1.5 eV": 0.24}, "shares_at_the_fermi_level_percent": {"Ga 4p": 49, "Cu 3d": 17, "Ca 3d": 13, "Ga 4s": 9, "the rest": 13}, "states_at_the_fermi_level_per_eV_per_atom_of_its_element": {"Ca 3d": 0.49, "Cu 3d": 0.11, "Ga 4s": 0.054, "Ga 4p": 0.31}}, "structure": {"cell": {"a": 5.063, "b": 8.508, "c": 8.679}, "sites": [["Ca", "2a", 0, 0, 0], ["Cu", "4h", 0, 0.2651, 0.5], ["Cu", "8k", 0.25, 0.25, 0.25], ["Ga", "4g", 0, 0.3474, 0], ["Ga", "4i", 0, 0, 0.3489], ["Ga", "4j", 0.5, 0, 0.1975]], "relaxed_in": "r²SCAN", "starting_structure": "a calculated one from the Alexandria database"}, "ground_state": {"method": "r²SCAN", "program": "our DFT code", "energy_above_hull_meV_per_atom": 0, "magnetic_order": "none"}, "notes_on_the_results": {"notes": ["Within 1.5 eV of the Fermi level the density of states, per eV and atom and averaged over about 0.1 eV, is highest (0.50) at the lower end of that range. Within 1.5 eV of the Fermi level it is lowest (0.22) at +0.30 eV."]}, "run_times": {"this_property": ["Our DFT code, r²SCAN single point with density of states, 2 runs (13 atoms, 8×8×8 k-mesh, 15×15×15 k-mesh for the density of states): 56 to 69 s each on 16 vCPUs (AMD EPYC).", "Of these, the runs added for the analysis of the shells (methods run: r²SCAN) used 15 vCPU-minutes.", "Of these, the runs added for the analysis of the Fermi level (methods run: r²SCAN) used 18 vCPU-minutes.", "A calculation may also rest on runs that weren't added for it."]}}